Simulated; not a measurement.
{"formula": "K2NF7", "space_group": "P-1", "property": "relaxed structure and formation energy", "method": {"name": "r²SCAN", "program": "dft", "known_error": "On oxides and halides in our tests, it missed measured formation enthalpies by 0.07 eV per atom and volumes by 1% on average. Its competing phases and elements may have used any of our builds. Put on one zero, their energies agreed within 0.13 meV per atom in nine of ten, but about one magnetic run in fifty ended in another state."}, "notes": ["A learned potential took the relaxation's first steps, and DFT finished it. No distortion of lower symmetry was looked for, except any that an order of spins or orbitals brings, so the crystal may be unstable against one.", "The hull is built from a list of measured and predicted phases of these elements, in the same method. Most of those were relaxed by a learned potential and then loosely by DFT, which in a few left the potential's cell as it was.", "A label such as K1 counts that element's sites, in the structure's order.", "The formation energy is relative to bcc K, N₂ molecules and F₂ molecules.", "Our list of phases has no other structure of this formula, so none was compared.", "Where the moments lie on non-metals, the gap in r²SCAN can be far narrower than a hybrid functional's.", "r²SCAN can choose the wrong magnetic order, or give one to a crystal that really has none."], "caution": "Some of these results are doubtful; see the notes after them.", "structure": {"cell": {"a": 7.167, "b": 7.814, "c": 7.987, "alpha": 77.5, "beta": 63.56, "gamma": 63.04}, "sites": [["K", "2i", 0.114, 0.0241, 0.2491], ["K", "2i", 0.3795, 0.9901, 0.7504], ["N", "2i", 0.2987, 0.5742, 0.2933], ["F", "2i", 0.0665, 0.86, 0.011], ["F", "2i", 0.1781, 0.1416, 0.5044], ["F", "2i", 0.1851, 0.4982, 0.2516], ["F", "2i", 0.2659, 0.5106, 0.4749], ["F", "2i", 0.3206, 0.8612, 0.4956], ["F", "2i", 0.4392, 0.1403, 0.99], ["F", "2i", 0.4755, 0.5467, 0.8033]], "relaxed_in": "r²SCAN", "before_relaxation": {"source": "a calculated one from the Alexandria database", "space_group": "P-1", "cell": {"a": 7.266, "b": 7.874, "c": 8.142, "alpha": 80.4, "beta": 63.57, "gamma": 68.77}, "sites": [["K", "2i", 0.1182, 0.0189, 0.2496], ["K", "2i", 0.3765, 0.9959, 0.7502], ["N", "2i", 0.3026, 0.5704, 0.2947], ["F", "2i", 0.0526, 0.864, 0.0057], ["F", "2i", 0.194, 0.1357, 0.5044], ["F", "2i", 0.2157, 0.4813, 0.2251], ["F", "2i", 0.2385, 0.5088, 0.4776], ["F", "2i", 0.3061, 0.8638, 0.4981], ["F", "2i", 0.4513, 0.136, 0.9939], ["F", "2i", 0.4739, 0.533, 0.7835]]}}, "values": {"formation_energy_eV_per_atom": -1.411, "energy_above_hull_meV_per_atom": 29, "cohesive_energy_eV_per_atom": 2.68, "band_gap_eV": 2.6, "gap_is_direct": true, "least_direct_gap_eV": 2.6, "density_g_per_cm3": 2.09, "volume_Å3_per_atom": 17.85, "magnetic_order": "ferromagnetic", "kind_of_order_is_decided_in_this_method": false, "net_moment_μB_per_formula_unit": 2.0, "dimensions_of_bonding": 3, "is_polar": false, "nearest_neighbours_Å": {"N–F": 1.38, "F–F": 1.95, "K–F": 2.69}, "neighbours": {"K1": "8 F at 2.69 to 2.76 Å and 1 N at 3.15 Å", "K2": "9 F (8 at 2.70 to 2.73 and 1 at 3.18 Å) [1 more F at 3.67 Å]", "N": "3 F (2 at 1.38 and 1 at 1.39 Å) and 1 K at 3.15 Å", "F1, F2, F5 and F6": "1 F at 1.95 to 1.96 Å and 4 K at 2.69 to 2.76 Å", "F3 and F4": "1 N at 1.38 Å", "F7": "1 N at 1.39 Å and 1 K at 3.18 Å"}, "shortest_distances_of_other_pairs_Å": {"K–K": 3.58}, "lowest_mixture_of_other_formulas": [{"formula": "KF2", "space_group": "I4/mmm", "share_of_atoms": 0.6, "formation_energy_eV_per_atom": -2.048, "structure_is_from": "our own calculations"}, {"formula": "NF3", "space_group": "Pnma", "share_of_atoms": 0.4, "formation_energy_eV_per_atom": -0.527, "structure_is_from": "Alexandria"}], "energy_above_that_mixture_meV_per_atom": 29}, "notes_on_the_results": {"notes": ["The lowest orders that were compared lie within 1 meV per magnetic atom of each other, so in this method the crystal would order only below about 10 K, if at all, unless other pairs of spins couple more strongly.", "The magnetic order is undecided, since the lowest states are too close to rank with confidence.", "The band gap is direct, at the zone-boundary point k = (0, 0.5, 0). Both edges of the gap belong to the minority spin. The valence bands are as high at the zone-boundary point k = (0.5, 0.5, 0), to within 0.01 eV. Here k is in the reciprocal axes of the conventional cell."]}, "run_times": {"relaxation_and_ground_state": ["The learned potential PET-MAD, first guess at the structure, which DFT may not use (20 atoms): 20 s on 4 vCPUs (AMD EPYC).", "r²SCAN single point, 30 runs (spin-polarised): from 7 s (40 atoms, 12 k-points, light settings) to 30 s (20 atoms, 4×4×4 k-mesh, light settings) on 16 vCPUs (Intel Xeon), summing to 7.1 min.", "r²SCAN single point (20 atoms, 3×3×3 k-mesh, light settings): 19 s on 4 vCPUs (Intel Xeon).", "r²SCAN relaxation, 8 runs (spin-polarised): from 15 s (20 atoms, 36 k-points, 2 steps) to 3.4 min (40 atoms, 90 k-points, 2 steps) on 16 vCPUs (Intel Xeon), summing to 10 min.", "r²SCAN single point, 31 runs (spin-polarised, light settings): from 15 s (20 atoms, 3×3×3 k-mesh) to 2.2 min (20 atoms, 4×4×4 k-mesh) on 16 vCPUs, summing to 17 min.", "r²SCAN single point with band energies, 2 runs (20 atoms, 180 k-points, spin-polarised): 50 s (bands at 36 k-points) and 71 s (bands at 126 k-points) on 16 vCPUs (Intel Xeon).", "Together these used 9.8 vCPU-hours."]}}